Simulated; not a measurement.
{"formula": "CsCeHgTe3", "space_group": "Cmcm", "property": "altermagnetism and spin splitting", "method": {"name": "r²SCAN+rVV10", "program": "dft", "known_error": "Its classing of a given order agreed with a second analysis for all 137 antiferromagnets in our tests, so it is as sure as the calculated order and structure."}, "notes": ["The values leave out spin–orbit coupling.", "The remaining notes are on the crystal's structure and ground state.", "r²SCAN leaves the 4f electron of trivalent Ce at the Fermi level, which can make an insulator a metal. A partly filled 4f shell has several states in r²SCAN, and a calculation can end in one that is up to 0.1 eV per atom above the lowest.", "r²SCAN+rVV10 can choose the wrong magnetic order, or give one to a crystal that really has none."], "caution": "Some of these results are doubtful; see the notes after them.", "structure": {"cell": {"a": 4.612, "b": 16.615, "c": 12.019}, "sites": [["Cs", "4c", 0, 0.2516, 0.25], ["Ce", "4a", 0, 0, 0], ["Hg", "4c", 0, 0.543, 0.25], ["Te", "4c", 0, 0.9343, 0.25], ["Te", "8f", 0, 0.3702, 0.5502]], "relaxed_in": "r²SCAN+rVV10", "starting_structure": "a calculated one from the Open Quantum Materials Database"}, "values": {"is_altermagnet": false, "largest_spin_moment_within_a_sphere_μB": 1.05, "best_other_order_less_best_altermagnet_meV_per_magnetic_atom": -0.8}, "ground_state": {"method": "r²SCAN+rVV10", "program": "dft", "energy_above_hull_meV_per_atom": 0, "magnetic_order": "antiferromagnetic"}, "notes_on_the_results": {"notes": ["In the calculated order, spins are opposed in all of the Ce–Ce pairs at 4.61 Å and in all at 6.01 Å. The real crystal's pattern can be another.", "It isn't an altermagnet, since a translation takes one spin's atoms to the other's, which makes the two spins' bands the same at every k-point. Of the orders that were searched, the best altermagnet lies within 1 meV per Ce of it, which is too close to rank. That compares the best order of each sort on the structure and k-points of the search's rougher runs, and so leaves out what each gains by relaxing.", "The remaining notes are on the crystal's structure and ground state.", "Beside the open 4f shell of trivalent Ce, the gap in r²SCAN+rVV10 usually opens at the 4f levels, and one of this size was typically a third of HSE06's in our tests."]}}